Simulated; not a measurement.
{"formula": "Ca2Ni4SnGe3", "space_group": "P-4m2", "property": "electric field gradients and quadrupole couplings", "method": {"name": "r²SCAN", "program": "our DFT code", "known_error": "In our tests on 74 crystals, 83 quadrupole couplings of various elements lay typically 10% from the measured ones, and within 25% four times in five, though small ones can be far off."}, "notes": ["The gradients are for atoms at rest. Vzz is the tensor's principal value of largest size. A coupling is the size of eQVzz/h, for the isotope's tabulated quadrupole moment Q (Stone, IAEA, INDC(NDS)-0833, 2021). A site's number counts its element's sites in the structure's order.", "Spin–orbit coupling is left out, which can move the gradients at and beside Sn. In our tests it moved some heavy elements' by next to nothing, and Bi's in Bi₂Se₃ by over half."], "caution": "Some of these results are doubtful; see the notes after them.", "values": {"sites": {"Ca": {"Vzz_1e21_V_per_m2": 0.88, "asymmetry": 0.28, "Vzz_axis": "along c", "isotope": "43Ca", "quadrupole_coupling_size_MHz": 0.87, "highest_NQR_line_MHz": 0.185}, "Ni1": {"Vzz_1e21_V_per_m2": 0.58, "asymmetry": 0.0, "isotope": "61Ni", "quadrupole_coupling_size_MHz": 2.27, "highest_NQR_line_MHz": 1.13}, "Ni2": {"Vzz_1e21_V_per_m2": 0.64, "asymmetry": 0.0, "isotope": "61Ni", "quadrupole_coupling_size_MHz": 2.5, "highest_NQR_line_MHz": 1.25}, "Ni3": {"Vzz_1e21_V_per_m2": -2.32, "asymmetry": 0.24, "isotope": "61Ni", "quadrupole_coupling_size_MHz": 9.08, "highest_NQR_line_MHz": 4.58}, "Sn": {"Vzz_1e21_V_per_m2": -16.6, "asymmetry": 0.0}, "Ge1": {"Vzz_1e21_V_per_m2": -8.39, "asymmetry": 0.0, "isotope": "73Ge", "quadrupole_coupling_size_MHz": 39.8, "highest_NQR_line_MHz": 6.63}, "Ge2": {"Vzz_1e21_V_per_m2": -1.12, "asymmetry": 0.21, "isotope": "73Ge", "quadrupole_coupling_size_MHz": 5.3, "highest_NQR_line_MHz": 0.88}}}, "structure": {"cell": {"a": 4.14, "c": 9.881}, "sites": [["Ca", "2g", 0, 0.5, 0.2389], ["Ni", "1a", 0, 0, 0], ["Ni", "1b", 0.5, 0.5, 0], ["Ni", "2g", 0, 0.5, 0.6423], ["Sn", "1c", 0.5, 0.5, 0.5], ["Ge", "1d", 0, 0, 0.5], ["Ge", "2g", 0, 0.5, 0.8813]], "relaxed_in": "r²SCAN", "starting_structure": "a calculated one from the Alexandria database"}, "ground_state": {"method": "r²SCAN", "program": "our DFT code", "energy_above_hull_meV_per_atom": 36, "magnetic_order": "none"}, "notes_on_the_results": {"notes": ["The gradient at Ni1, Ni2 and Ni3 is less sure than the known error says. In our repeats of gradients over 0.3 × 10²¹ V/m² that passed our other checks, our DFT code's and VASP's sizes differed by over a quarter at 17 of 48 sites of Ni and 12 of 44 of Ir, against 4% of all others.", "At Ni1, Ni2, Ni3, Sn, Ge1 and Ge2, a coarser mesh of k-points may change the gradient by up to a quarter, or by 0.04 × 10²¹ V/m² where it is small."]}, "run_times": {"this_property": ["Our DFT code, r²SCAN single point with electric field gradients, 2 runs (10 atoms): 27 s (1,152 k-points) and 37 s (2,352 k-points) on 16 vCPUs (AMD EPYC)."]}}